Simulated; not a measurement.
{"formula": "C10H17N7O2", "space_group": "P-1", "property": "refractive index and optical absorption", "method": {"name": "r²SCAN+rVV10 by independent particles, moved to HSE06's gap, without excitons, local fields, phonons or spin–orbit coupling", "program": "dft", "known_error": "In our tests on three crystals of molecules or rare-gas atoms the refractive index was 6 to 9% too high, partly because their relaxed cells are denser than the measured ones."}, "notes": ["Local fields, which are strong in a molecule or a molecular ion, would lower the index most along its bonds, and can halve the birefringence, though they hardly changed a carbonate's.", "The onsets rest on HSE06's gap, which is too narrow in such crystals, and leave out excitons, which lower a real edge and so take back much of that error, or reverse it. In our two tests, that gap lay 0.3 and 0.4 eV above the measured edge of absorption.", "Coordinates of k are in the reciprocal axes of the conventional cell.", "The remaining notes are on the crystal's structure and ground state.", "In a crystal of molecules, the gap in r²SCAN+rVV10 was typically 35 to 45% narrower than by G₀W₀ in our tests."], "caution": "Some of these results are doubtful; see the notes after them.", "values": {"refractive_index_at_long_wavelengths": 1.78, "electronic_permittivity": 3.17, "refractive_index_at_589_nm": 1.87, "refractive_index_at_589_nm_by_polarisation": {"at 25° from b": 1.54, "at 38° from a": 1.85, "at 17° from c": 2.17}, "birefringence_at_long_wavelengths": 0.489, "birefringence_at_589_nm": 0.635, "abbe_number": 7.8, "onset_of_direct_absorption_at_1_per_μm_eV": 2.93, "onset_above_band_gap_eV": 0.02, "onset_of_direct_absorption_at_10_per_μm_eV": 2.97, "direct_absorption_at_589_nm_per_μm": 0, "efficiency_of_an_ideal_solar_cell_0.5_μm_thick_by_direct_absorption_percent": 4.6}, "structure": {"cell": {"a": 7.377, "b": 9.11, "c": 9.882, "alpha": 80.17, "beta": 72.57, "gamma": 84.14}, "sites": [["C", "2i", 0.0095, 0.183, 0.342], ["C", "2i", 0.1111, 0.8559, 0.1498], ["C", "2i", 0.0922, 0.4421, 0.2343], ["C", "2i", 0.1504, 0.3333, 0.4598], ["C", "2i", 0.1897, 0.2421, 0.6828], ["C", "2i", 0.3254, 0.2598, 0.859], ["C", "2i", 0.355, 0.2887, 0.7067], ["C", "2i", 0.3693, 0.6602, 0.869], ["C", "2i", 0.4389, 0.1901, 0.0504], ["C", "2i", 0.4659, 0.9088, 0.7364], ["H", "2i", -0.031, 0.8288, 0.7698], ["H", "2i", -0.0555, 0.482, 0.2427], ["H", "2i", 0.1261, 0.8961, 0.2431], ["H", "2i", 0.1717, 0.5316, 0.2452], ["H", "2i", 0.0729, 0.0862, 0.3959], ["H", "2i", 0.1434, 0.8082, 0.6034], ["H", "2i", 0.1321, 0.9446, 0.0581], ["H", "2i", 0.2163, 0.7638, 0.1261], ["H", "2i", 0.2062, 0.4412, 0.4545], ["H", "2i", 0.1558, 0.4071, 0.1291], ["H", "2i", 0.2168, 0.6904, 0.8905], ["H", "2i", 0.4185, 0.6116, 0.7699], ["H", "2i", 0.362, 0.0877, 0.0768], ["H", "2i", 0.3189, 0.9521, 0.7475], ["H", "2i", 0.5207, 0.865, 0.6348], ["H", "2i", 0.4491, 0, 0.2636], ["H", "2i", 0.3938, 0.5794, 0.9569], ["O", "2i", 0.3338, 0.6584, 0.3605], ["O", "2i", 0.4701, 0.6613, 0.5266], ["N", "2i", 0.0794, 0.1927, 0.8153], ["N", "2i", 0.0979, 0.3168, 0.3458], ["N", "2i", 0.1306, 0.2277, 0.5694], ["N", "2i", 0.1548, 0.2054, 0.9233], ["N", "2i", 0.4455, 0.2834, 0.9337], ["N", "2i", 0.4728, 0.7919, 0.8545], ["N", "2i", 0.476, 0.6744, 0.3978]], "relaxed_in": "r²SCAN+rVV10", "starting_structure": "a measured one from the Crystallography Open Database"}, "ground_state": {"method": "r²SCAN+rVV10", "program": "dft", "energy_above_hull_meV_per_atom": 291, "magnetic_order": "none"}, "notes_on_the_results": {"notes": ["Every transition is moved up by 0.82 eV, which makes the least direct gap 2.93 eV, as in HSE06. The band gap in HSE06 is 2.91 eV, and without phonons nothing is absorbed between the two.", "The transition across r²SCAN+rVV10's least direct gap, at a point near k = (0.24, −0.05, 0.46), is weak: its Kane energy 2|p|²/m is 0.18 eV, as a mean over polarisations. The first transition at that point whose mean Kane energy is 1 eV or more lies 2.25 eV higher. But absorption is strong just above that gap, so the transition across the least direct gap doesn't describe the edge.", "Some polarisation reaches 1 per μm at 2.93 eV, but from 3.37 to 3.53 eV none does, and only at 4.20 eV do they all. The first polarisation lies at 14° from c and the last at 24° from b, 77° apart. In between, the strongest absorption falls back to 0.00 per μm, at 3.45 eV.", "Up to 10 eV, the mean ε₂, smoothed by 0.1 eV, has peaks of 2.4 at 3.1 eV, 1.1 at 3.8 eV, 4.5 at 5.3 eV and 0.97 at 7.5 eV.", "Sunlight (AM1.5G) offers 2.4 mA/cm² above the band gap of 2.91 eV, of which a film 500 nm thick on a mirror, with no reflection at its front, absorbs 1.9. With only the radiative loss of a perfect absorber with that gap, a film's efficiency would be 4.6%.", "A weaker band lies below the main absorption, and the onset at 1 per μm may be either's.", "The remaining notes are on the crystal's structure and ground state.", "Its volume ends 9% smaller than in the measured structure from which it began. The calculation leaves out thermal and zero-point expansion."]}, "run_times": {"this_property": ["HSE06 single point with band energies (72 atoms, 18 k-points, bands at 8 k-points): 22 s on 32 vCPUs (AMD EPYC).", "r²SCAN+rVV10 single point with independent-particle optics (72 atoms, 36 k-points, 265 bands, k·p interpolation between the k-points): 35 s on 16 vCPUs (AMD EPYC).", "r²SCAN+rVV10 single point with independent-particle optics (72 atoms, 36 k-points, 1 k-point for the optics, 91 empty bands): 20 s on 16 vCPUs (AMD EPYC).", "Together these used 26 vCPU-minutes."]}}